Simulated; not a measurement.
{"formula": "CaBi2F8", "space_group": "C2/m", "property": "spin–orbit splittings at the band edges", "method": {"name": "r²SCAN with spin–orbit coupling", "program": "dft", "known_error": "In our tests on 11 semiconductors with no atom heavier than tellurium, r²SCAN's split-off energies were typically 5% under the measured ones (in Carrier and Wei, arXiv:cond-mat/0403409), while its gaps are usually too narrow, and its spin splittings have had only one test against measurement (Sakano et al., arXiv:1205.3005)."}, "notes": ["The bands, and so the gap, were made self-consistent with spin–orbit coupling, with no atom moved.", "The crystal has an inversion, which with time reversal keeps every level twofold, so no band's spins are split.", "Coordinates of k are in the reciprocal axes of the conventional cell.", "The remaining notes are on the crystal's structure and ground state.", "Without spin–orbit coupling, the gap in r²SCAN of a compound of Pb, Bi or Po can be far wider than the real one, as it is in PbTe and Bi₂Te₃.", "With spin–orbit coupling a gap in r²SCAN is usually too narrow, so it needn't be nearer the real one than the gap without."], "values": {"r²SCAN_gap_without_the_coupling_eV": 4.96, "r²SCAN_gap_with_the_coupling_eV": 4.31, "valence_top_at": "near k = (0.42, 0, 0.42)", "conduction_bottom_at": "zone-boundary point k = (0, 0, 0.5)", "valence_spin_splitting_meV": 0, "valence_spin_splitting_coefficient_α_eV_Å": 0, "conduction_spin_splitting_meV": 0, "conduction_spin_splitting_coefficient_α_eV_Å": 0}, "structure": {"cell": {"a": 7.057, "b": 10.289, "c": 4.31, "beta": 104.63}, "sites": [["Ca", "2a", 0, 0, 0], ["Bi", "4h", 0, 0.3182, 0.5], ["F", "4g", 0, 0.2293, 0], ["F", "4i", 0.3456, 0, 0.1734], ["F", "8j", 0.1866, 0.1332, 0.583]], "relaxed_in": "r²SCAN", "starting_structure": "a calculated one from the Alexandria database"}, "ground_state": {"method": "r²SCAN", "program": "dft", "energy_above_hull_meV_per_atom": 73, "magnetic_order": "none"}, "notes_on_the_results": {"notes": ["Without the coupling, neither edge is a threefold level that lies clear of the other bands, so no split-off energy is given."]}, "run_times": {"this_property": ["r²SCAN+SOC single point with band energies (11 atoms, 80 k-points, with a search for the band edges over many further k-points): 11 s on 16 vCPUs (AMD EPYC)."]}}